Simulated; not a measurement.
{"series": "One layer on PtSe₂, parallel, on a common lattice", "what_changes": "the upper layer", "about": "These values are gathered from the members' own records, and the series may have further members that aren't given here. A pair of members is compared in the methods that have both. The methods disagree on it if two put it in opposite orders, each by more than any stated margin, and it's otherwise too close to tell if one is within that margin. Signs are counted likewise. A percentage is null where the mean size is within the margin. Agreement between methods doesn't show that they're right.", "quantities": [{"quantity": "the size of the change in the potential's step between the two hollow stackings, in mV", "methods_and_checks": ["Plane-wave PAW DFT in VASP, for free-standing layers with static nuclei, each in its method's own structure. Any values in HSE06 or the RPA are instead single points on the r²SCAN+rVV10 structures. Each layer's type of structure is assumed, and it may never have been made in that form. r²SCAN+rVV10's steps are 10% off measured ones in bilayers and 20% in thicker stacks, for BN and dichalcogenides. It puts MoS₂'s above those of WS₂, MoSe₂ and WSe₂, where the one study of all four puts it lowest. Barriers, binding energies and gaps weren't checked against measurements, and the one wall's width that was is 51% too large. "], "members": [{"member": "CdI₂-type ZnBr₂", "r²SCAN+rVV10": 58.5, "LDA": 92.4, "HSE06-D3(BJ)": 53.2}, {"member": "GaSe-type AlSe", "r²SCAN+rVV10": 90.7, "LDA": 150.5, "HSE06-D3(BJ)": 82.7}, {"member": "GaSe-type GaInS₂ (S–Ga–In–S from the bottom)", "r²SCAN+rVV10": 82.6, "LDA": 119.1, "HSE06-D3(BJ)": 78.8}, {"member": "GaSe-type GaInS₂ (S–In–Ga–S from the bottom)", "r²SCAN+rVV10": 73.9, "LDA": 106.6, "HSE06-D3(BJ)": 69.8}, {"member": "GaSe-type Ga₂SSe (Se–Ga–Ga–S from the bottom)", "r²SCAN+rVV10": 67.8, "LDA": 120.1, "HSE06-D3(BJ)": 63.4}, {"member": "GaSe-type Ga₂SSe (S–Ga–Ga–Se from the bottom)", "r²SCAN+rVV10": 74.7, "LDA": 112.2, "HSE06-D3(BJ)": 71.4}, {"member": "MgCl₂", "r²SCAN+rVV10": 60.9, "LDA": 98.4, "HSE06-D3(BJ)": 56.8}, {"member": "PtSSe (Se–Pt–S from the bottom)", "r²SCAN+rVV10": 7.8, "LDA": 20.3, "HSE06-D3(BJ)": 7.5}, {"member": "PtSSe (S–Pt–Se from the bottom)", "r²SCAN+rVV10": 79.1, "LDA": 102.9, "HSE06-D3(BJ)": 68.2}, {"member": "SnSSe (Se–Sn–S from the bottom)", "r²SCAN+rVV10": 95.6, "LDA": 132.1, "HSE06-D3(BJ)": 92.4}, {"member": "SnSSe (S–Sn–Se from the bottom)", "note": "In rev-vdW-DF2 with spin–orbit coupling and LDA a gap is under 0.15 eV, or closed. So small a gap is rough, since the k-mesh and the smearing can move it by a few hundredths of an eV or more. Its own record lists a doubt.", "r²SCAN+rVV10": 66.2, "LDA": 59.0, "HSE06-D3(BJ)": 68.4}, {"member": "ZrSSe (Se–Zr–S from the bottom)", "note": "In LDA a gap is under 0.15 eV, or closed. So small a gap is rough, since the k-mesh and the smearing can move it by a few hundredths of an eV or more. Its own record lists a doubt.", "r²SCAN+rVV10": 5.1, "LDA": 18.3, "HSE06-D3(BJ)": 8.6}, {"member": "ZrSSe (S–Zr–Se from the bottom)", "r²SCAN+rVV10": 92.5, "LDA": 168.4, "HSE06-D3(BJ)": 103.0}], "agreement": {"margin": 1.0, "all methods": {"on_each_member's_sign": {"agree": 12, "disagree": 0, "too_close_to_tell": 1}, "on_each_pair's_order": {"agree": 62, "disagree": 13, "too_close_to_tell": 3}}, "LDA against r²SCAN+rVV10": {"on_each_member's_sign": {"agree": 13, "disagree": 0}, "on_each_pair's_order": {"agree": 67, "disagree": 9, "too_close_to_tell": 2}, "mean_difference": 34.2, "mean_absolute_difference_as_percent_of_the_mean_size": 53.7, "mean_absolute_difference_in_changes_between_members_as_percent_of_their_mean_size": 79.2}, "HSE06-D3(BJ) against r²SCAN+rVV10": {"on_each_member's_sign": {"agree": 13, "disagree": 0}, "on_each_pair's_order": {"agree": 71, "disagree": 5, "too_close_to_tell": 2}, "mean_difference": -2.4, "mean_absolute_difference_as_percent_of_the_mean_size": 7.4, "mean_absolute_difference_in_changes_between_members_as_percent_of_their_mean_size": 19.3}}}, {"quantity": "the barrier to sliding out of the lower hollow, in meV per cell"}, {"quantity": "the binding energy, in meV/Å²"}, {"quantity": "the spacing in the lower hollow, in Å", "methods_and_checks": ["Plane-wave PAW DFT in VASP, for free-standing layers with static nuclei, each in its method's own structure. Any values in HSE06 or the RPA are instead single points on the r²SCAN+rVV10 structures. Each layer's type of structure is assumed, and it may never have been made in that form. r²SCAN+rVV10's steps are 10% off measured ones in bilayers and 20% in thicker stacks, for BN and dichalcogenides. It puts MoS₂'s above those of WS₂, MoSe₂ and WSe₂, where the one study of all four puts it lowest. Barriers, binding energies and gaps weren't checked against measurements, and the one wall's width that was is 51% too large. "], "members": [{"member": "CdI₂-type ZnBr₂", "r²SCAN+rVV10": 3.236, "LDA": 3.036}, {"member": "GaSe-type AlSe", "r²SCAN+rVV10": 3.278, "LDA": 2.909}, {"member": "GaSe-type GaInS₂ (S–Ga–In–S from the bottom)", "r²SCAN+rVV10": 3.06, "LDA": 2.685}, {"member": "GaSe-type GaInS₂ (S–In–Ga–S from the bottom)", "r²SCAN+rVV10": 3.126, "LDA": 2.708}, {"member": "GaSe-type Ga₂SSe (Se–Ga–Ga–S from the bottom)", "r²SCAN+rVV10": 3.248, "LDA": 2.876}, {"member": "GaSe-type Ga₂SSe (S–Ga–Ga–Se from the bottom)", "r²SCAN+rVV10": 3.104, "LDA": 2.758}, {"member": "MgCl₂", "r²SCAN+rVV10": 3.213, "LDA": 3.044}, {"member": "PtSSe (Se–Pt–S from the bottom)", "r²SCAN+rVV10": 2.973, "LDA": 2.409}, {"member": "PtSSe (S–Pt–Se from the bottom)", "r²SCAN+rVV10": 2.704, "LDA": 2.21}, {"member": "PtSe₂", "note": "In LDA a gap is under 0.15 eV, or closed. So small a gap is rough, since the k-mesh and the smearing can move it by a few hundredths of an eV or more. Its own record lists a doubt.", "r²SCAN+rVV10": 2.856, "LDA": 2.332}, {"member": "SnSSe (Se–Sn–S from the bottom)", "r²SCAN+rVV10": 3.073, "LDA": 2.739}, {"member": "SnSSe (S–Sn–Se from the bottom)", "note": "In rev-vdW-DF2 with spin–orbit coupling and LDA a gap is under 0.15 eV, or closed. So small a gap is rough, since the k-mesh and the smearing can move it by a few hundredths of an eV or more. Its own record lists a doubt.", "r²SCAN+rVV10": 3.026, "LDA": 2.431}, {"member": "ZrSSe (Se–Zr–S from the bottom)", "note": "In LDA a gap is under 0.15 eV, or closed. So small a gap is rough, since the k-mesh and the smearing can move it by a few hundredths of an eV or more. Its own record lists a doubt.", "r²SCAN+rVV10": 3.007, "LDA": 2.664}, {"member": "ZrSSe (S–Zr–Se from the bottom)", "r²SCAN+rVV10": 2.988, "LDA": 2.709}], "agreement": {"margin": 0.005, "all methods": {"on_each_member's_sign": {"agree": 14, "disagree": 0}, "on_each_pair's_order": {"agree": 76, "disagree": 12, "too_close_to_tell": 3}}, "LDA against r²SCAN+rVV10": {"on_each_member's_sign": {"agree": 14, "disagree": 0}, "on_each_pair's_order": {"agree": 79, "disagree": 11, "too_close_to_tell": 1}, "mean_difference": -0.384, "mean_absolute_difference_as_percent_of_the_mean_size": 12.5, "mean_absolute_difference_in_changes_between_members_as_percent_of_their_mean_size": 80.5}}}, {"quantity": "the gap in the hollow that is lower in r²SCAN+rVV10, in eV", "methods_and_checks": ["Plane-wave PAW DFT in VASP, for free-standing layers with static nuclei, each in its method's own structure. Any values in HSE06 or the RPA are instead single points on the r²SCAN+rVV10 structures. Each layer's type of structure is assumed, and it may never have been made in that form. r²SCAN+rVV10's steps are 10% off measured ones in bilayers and 20% in thicker stacks, for BN and dichalcogenides. It puts MoS₂'s above those of WS₂, MoSe₂ and WSe₂, where the one study of all four puts it lowest. Barriers, binding energies and gaps weren't checked against measurements, and the one wall's width that was is 51% too large. "], "members": [{"member": "CdI₂-type ZnBr₂", "r²SCAN+rVV10": 1.608, "LDA": 1.398, "HSE06": 1.957}, {"member": "GaSe-type AlSe", "r²SCAN+rVV10": 1.422, "LDA": 1.172, "HSE06": 1.847}, {"member": "GaSe-type GaInS₂ (S–Ga–In–S from the bottom)", "r²SCAN+rVV10": 1.49, "LDA": 1.146, "HSE06": 1.935}, {"member": "GaSe-type GaInS₂ (S–In–Ga–S from the bottom)", "r²SCAN+rVV10": 1.572, "LDA": 1.157, "HSE06": 1.956}, {"member": "GaSe-type Ga₂SSe (Se–Ga–Ga–S from the bottom)", "r²SCAN+rVV10": 1.417, "LDA": 1.112, "HSE06": 1.871}, {"member": "GaSe-type Ga₂SSe (S–Ga–Ga–Se from the bottom)", "r²SCAN+rVV10": 1.488, "LDA": 1.139, "HSE06": 1.94}, {"member": "MgCl₂", "r²SCAN+rVV10": 1.553, "LDA": 1.34, "HSE06": 1.904}, {"member": "PtSSe (Se–Pt–S from the bottom)", "r²SCAN+rVV10": 0.961, "LDA": 0.307, "HSE06": 1.365}, {"member": "PtSSe (S–Pt–Se from the bottom)", "r²SCAN+rVV10": 0.66, "LDA": 0.181, "HSE06": 1.04}, {"member": "PtSe₂", "note": "In LDA a gap is under 0.15 eV, or closed. So small a gap is rough, since the k-mesh and the smearing can move it by a few hundredths of an eV or more. Its own record lists a doubt.", "r²SCAN+rVV10": 0.715, "LDA": 0.133, "HSE06": 1.073}, {"member": "SnSSe (Se–Sn–S from the bottom)", "r²SCAN+rVV10": 0.813, "LDA": 0.337, "HSE06": 1.212}, {"member": "SnSSe (S–Sn–Se from the bottom)", "note": "In rev-vdW-DF2 with spin–orbit coupling and LDA a gap is under 0.15 eV, or closed. So small a gap is rough, since the k-mesh and the smearing can move it by a few hundredths of an eV or more. Its own record lists a doubt.", "r²SCAN+rVV10": 0.623, "LDA": 0.23, "HSE06": 1.002}, {"member": "ZrSSe (Se–Zr–S from the bottom)", "note": "In LDA a gap is under 0.15 eV, or closed. So small a gap is rough, since the k-mesh and the smearing can move it by a few hundredths of an eV or more. Its own record lists a doubt.", "r²SCAN+rVV10": 0.623, "LDA": 0.105, "HSE06": 0.985}, {"member": "ZrSSe (S–Zr–Se from the bottom)", "r²SCAN+rVV10": 0.725, "LDA": 0.283, "HSE06": 1.073}]}]}